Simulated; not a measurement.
{"property": "XPS core-level shifts at a defect", "host": "Hf₀.₅Zr₀.₅O₂ in hafnia's polar orthorhombic form, with Hf and Zr in alternate (001) planes", "formula": "HfZrO4", "space_group": "Pc", "defect": "C on a site of O", "symbol": "C_O(+2)", "charge": 2, "series": ["Core-level shifts of C in Hf₀.₅Zr₀.₅O₂ in hafnia's polar orthorhombic form, with Hf and Zr in alternate (001) planes", "Core-level shifts of the host's atoms around a guest on a site of O in Hf₀.₅Zr₀.₅O₂ in hafnia's polar orthorhombic form, with Hf and Zr in alternate (001) planes"], "method": "Every value is calculated by DFT, and not measured, in the plane-wave PAW program VASP 6.6.1. The cell has 144 sites, on a lattice from r²SCAN in our DFT code, with one mean-value k-point, a cutoff of 410 eV and the PAW files C, Hf_sv_GW, O and Zr_sv. The start is the lowest state of this charge in an earlier search of many sites, shapes and spins, in r²SCAN and HSE06. Its relaxation is in the meta-GGA r²SCAN, as a closed shell. That state's bonds, charges and core levels are used to choose at most three atoms, within 5.5 Å of the defect. On that structure, r²SCAN, the screened hybrid HSE06 and the GGA PBEsol give each one's binding energy as the difference of two total energies (ΔSCF), without and with a whole core hole. Its electron leaves the cell, the valence electrons relax, and the atoms and the other core electrons are held. The hole has no spin, and there is no spin–orbit coupling. Such an energy holds a constant of the PAW file, so only its shift is given, from a reference in the same supercell. Our own code aligns each cell with the perfect one by its far atoms' core levels, and takes out the potential of a charged defect's images, as Kumagai and Oba's point charges (Phys. Rev. B 89, 195205) in the crystal's calculated static permittivity. Bader charges are from critic2, with the smooth valence density summed in the whole density's basins, so they can differ from all-electron ones. The warm-ups start from neutral atoms' density, which in a charged cell draws a harmless warning from VASP's mixer (BRMIX).", "definitions": "A positive shift is to a higher binding energy. It's that between two peaks of one sample, with one Fermi level, in the limit of few defects. A defect that moves the Fermi level also moves all the peaks together, which isn't counted. A charged defect's own potential is counted, with no screening by free carriers or by a nearby defect of the other sign. The initial-state part is from the Kohn–Sham core level in the ground state, and the screening part is the rest, which is negative where the electrons screen the hole better than at the reference. The final state is the one that an SCF with a closed shell reached, and there are no satellites, widths or intensities. Few atoms lie beside a dilute defect, so a shift doesn't show that its peak could be seen. A small v is a vacancy.", "lab_check": "This method missed its lab check, whose mark was a mean miss of 25%. On 36 shifts of a host's atom with one or two known bonds changed, r²SCAN's mean miss was 0.63 eV, or 56% of the measured shifts' mean size (59% in HSE06 and 52% in PBEsol). Of the 34 that were measured at 0.3 eV or more, it gave 33 the right sign and 1 almost no shift, but it gave the smaller shift of Si–H in silicon the wrong sign. All are lines of O, C, Si, Ge or As, so no metal's line was checked, and none was measured at a lone defect in a bulk crystal. They are of the same bond at a surface, at an interface or in a film, where its strain, screening and charge differ. Our shift was too large in 13 of the 14 where our defect was charged (mostly O–H), and too small in 15 of the 22 where it was neutral. On 6 shifts between two forms of a guest, mostly in heavily doped or implanted samples, r²SCAN's mean miss was 2.55 eV (89%), with every sign right. Most of that miss is from two shifts in SiO₂ between forms of opposite charge, which it made about 2.5 times too large.", "known_error": "In our tests in r²SCAN, a cell about twice as large moved 35 shifts at 16 charged defects by a mean 0.02 eV (1.5% of their mean size) and at most 0.08, and 12 shifts at 6 neutral ones by a mean 0.04 eV (6%) and at most 0.15, at a deep defect in silicon. A cutoff of 600 eV with harder PAW files for the light elements moved 20 shifts by a mean 0.01 eV (0.7%). Like atoms' core levels in the perfect cells differ by up to 0.04 eV, and mostly by under 0.01, so a shift of under 0.1 eV means little. Searching 61 defects again, with three times the random moves, found a lower state at 7 of their 183 stable charges (4%).", "notes": ["In our tests on a few gas molecules, this PAW file for Hf, with its frozen core, made Hf 4f shifts from the HfO₂ molecule's line about 0.3 eV (19%) larger than all-electron ΔSCF's in PySCF."], "lines": [{"line": "C 1s", "atom": "C1", "which": "the defect's own C", "neighbours_in_r²SCAN": "2 O at 1.48 to 1.50 Å, 1 Hf at 2.18 Å and 2 Zr at 2.22 to 2.81 Å", "Bader_charge_in_r²SCAN_e": 0.01, "against": "the line of C_O(-2) in the same crystal", "shift_eV": {"r²SCAN": 5.27, "HSE06": 5.35, "PBEsol": 4.96}, "agreement_between_methods": "The three methods agree on the sign. They span 0.39 eV, or 8% of their mean size.", "parts_in_r²SCAN_eV": {"initial_state": 4.71, "screening": 0.56}, "alignment_and_images_included_in_r²SCAN_eV": 0.54, "reference_sites_in_r²SCAN": [{"neighbours": "2 Hf at 2.09 to 2.15 Å, 2 Zr at 2.10 to 2.13 Å and 3 O at 2.63 to 2.64 Å", "Bader_charge_e": -1.77}]}, {"line": "Hf 4f", "atom": "Hf4", "which": "the Hf whose bonds the defect changes most, or one of several such, which is on or near a site of its own, 2.2 Å from the nearest part of the defect", "neighbours_in_r²SCAN": "6 O at 2.03 to 2.27 Å and 1 C at 2.18 Å", "Bader_charge_in_r²SCAN_e": 2.5, "against": "the line of Hf in the perfect crystal", "shift_eV": {"r²SCAN": -0.51, "HSE06": -0.53, "PBEsol": -0.45}, "agreement_between_methods": "The three methods agree on the sign. They span 0.08 eV, or 16% of their mean size.", "parts_in_r²SCAN_eV": {"initial_state": -0.32, "screening": -0.19}, "alignment_and_images_included_in_r²SCAN_eV": 0.27, "reference_sites_in_r²SCAN": [{"neighbours": "7 O at 2.04 to 2.25 Å", "Bader_charge_e": 2.66}]}, {"line": "O 1s", "atom": "O3", "which": "the O whose bonds the defect changes most, or one of several such, which is on or near a site of its own, 1.5 Å from the nearest part of the defect", "neighbours_in_r²SCAN": "1 C at 1.50 Å, 2 Zr at 2.14 to 2.35 Å and 1 Hf at 2.26 Å", "Bader_charge_in_r²SCAN_e": -1.22, "against": "the line of O on the same kind of site in the perfect crystal", "shift_eV": {"r²SCAN": 1.96, "HSE06": 1.98, "PBEsol": 1.96}, "shift_from_the_mean_line_of_all_its_sites_eV": {"r²SCAN": 1.74, "HSE06": 1.75, "PBEsol": 1.74}, "agreement_between_methods": "The three methods agree on the sign. They span 0.02 eV, or 1% of their mean size.", "parts_in_r²SCAN_eV": {"initial_state": 1.95, "screening": 0.01}, "alignment_and_images_included_in_r²SCAN_eV": 0.27, "reference_sites_in_r²SCAN": [{"share": 0.25, "neighbours": "2 Hf at 2.12 to 2.24 Å and 2 Zr at 2.15 to 2.26 Å", "Bader_charge_e": -1.34, "shift_from_the_mean_eV": 0.21}, {"share": 0.25, "neighbours": "2 Hf at 2.13 to 2.25 Å and 2 Zr at 2.13 to 2.26 Å", "Bader_charge_e": -1.34, "shift_from_the_mean_eV": 0.23}, {"share": 0.25, "neighbours": "2 Hf at 2.04 to 2.13 Å and 1 Zr at 2.17 Å", "Bader_charge_e": -1.32, "shift_from_the_mean_eV": -0.22}, {"is_this_atom's": true, "share": 0.25, "neighbours": "2 Zr at 2.04 to 2.16 Å and 1 Hf at 2.13 Å", "Bader_charge_e": -1.32, "shift_from_the_mean_eV": -0.22}]}], "structure_in_r²SCAN": {"shape": "One C lies between the sites, with 2 O at 1.48 to 1.50 Å, 1 Hf at 2.18 Å and 2 Zr at 2.22 to 2.81 Å. A 4-fold site of O is empty, 1.40 Å from the C. The empty site of O is of kind 1 of 4, which has 2 Hf at 2.12 to 2.24 Å and 2 Zr at 2.15 to 2.26 Å in the perfect crystal.", "largest_force_eV_per_Å": 0.03, "triplet_above_the_closed_shell_at_this_structure_and_k_point_eV": 2.26, "nearest_and_most_shifted_atoms": {"columns": "atom, x, y and z (Å from the defect's middle), Bader charge (e), and initial-state shift (eV; C 1s, Hf 4f, O 1s and Zr 3d) from its own site in the perfect crystal, or for one of the defect's own atoms from its reference", "rows": ["C1 0.133 0.668 0.163 +0.01 +4.71", "O2 -0.730 1.869 0.181 -1.23 +1.86", "O3 1.493 1.233 0.435 -1.22 +1.95", "Hf4 1.312 0.363 -1.642 +2.50 -0.32", "Zr5 -1.736 0.335 1.308 +2.53 -0.38", "O6 -0.788 -2.849 0.368 -1.34 +0.59", "Hf7 -1.448 -2.110 -1.473 +2.62 +0.27", "Zr8 1.003 -2.185 1.270 +2.66 +0.46", "O9 -0.334 -0.685 -2.572 -1.35 +0.49", "O10 -2.613 -0.963 -0.143 -1.34 +0.19", "O11 2.380 -1.027 -0.200 -1.36 +0.36", "O12 -0.347 -0.791 2.454 -1.34 +0.17", "O13 0.361 2.050 -2.250 -1.31 +0.23", "Zr14 0.938 3.159 1.176 +2.66 +0.47", "O15 0.262 1.956 2.837 -1.33 +0.40", "O16 0.333 -3.069 -2.145 -1.31 +0.22", "O17 -2.301 -3.732 -2.191 -1.30 +0.46", "Zr18 -1.694 -4.683 1.096 +2.69 +0.57"]}, "references": {"C_O(-2)": "One C lies on a 4-fold site of O, with 2 Hf at 2.09 to 2.15 Å, 2 Zr at 2.10 to 2.13 Å and 3 O at 2.63 to 2.64 Å. The site of O that holds C is of kind 1 of 4, which has 2 Hf at 2.12 to 2.24 Å and 2 Zr at 2.15 to 2.26 Å in the perfect crystal."}, "primitive_cell_Å": ["0.0000 5.0511 0.0000", "-0.0077 0.0000 5.0781", "5.2654 0.0000 -0.0080"], "supercell_matrix": [[-2, 1, -1], [1, -2, -1], [-1, -2, 1]], "nearest_image_Å": 12.5}, "run_times": ["r²SCAN relaxation in VASP, with core levels and a triplet's single point, 2 runs (144 atoms): 794 to 993 s each on 16 vCPUs (AMD EPYC, Intel Xeon).", "r²SCAN relaxation of the perfect cell in VASP, with core levels (144 atoms): 748 s on 16 vCPUs (AMD EPYC).", "r²SCAN single point in VASP, and its Bader charges in critic2, 3 runs (144 atoms): 197 to 341 s each on 16 vCPUs (AMD EPYC, Intel Xeon).", "r²SCAN single points without a core hole and with each, in VASP, from a semilocal warm-up, 4 runs (144 atoms): 438 to 1,071 s each on 16 vCPUs (AMD EPYC).", "HSE06 single point without a core hole, in VASP, from a semilocal warm-up, 3 runs (144 atoms): 1,276 to 1,624 s each on 16 vCPUs (AMD EPYC, Intel Xeon).", "HSE06 single point with a core hole, in VASP, from a semilocal warm-up, 9 runs (144 atoms): 953 to 1,993 s each on 16 vCPUs (AMD EPYC, Intel Xeon).", "PBEsol single points without a core hole and with each, in VASP, from a semilocal warm-up, 4 runs (144 atoms): 208 to 459 s each on 16 vCPUs (AMD EPYC).", "PBEsol single point without a core hole, in VASP, from a semilocal warm-up (144 atoms): 122 s on 16 vCPUs (AMD EPYC)."]}